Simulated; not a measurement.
{"formula": "Cs3Pb2(CO3)3I", "space_group": "C2/m", "property": "band gap under pressure", "method": {"name": "r²SCAN, from cells of slightly less and more volume with the shape and atoms relaxed, at 0 K", "program": "dft", "known_error": "In our tests of r²SCAN on nine mostly stiff crystals without moments, the gap's dE/d ln V was on average 1.0 eV from the measured one and its dE/dP 7 meV per GPa, though a soft crystal's error per GPa can be many times that."}, "notes": ["The slopes leave out spin–orbit coupling, which can change them.", "The remaining notes are on the crystal's structure and ground state.", "The gap in r²SCAN is typically 20 to 30% too narrow, by our tests.", "With spin–orbit coupling a gap in r²SCAN is usually too narrow, so it needn't be nearer the real one than the gap without."], "caution": "Some of these results are doubtful; see the notes after them.", "structure": {"cell": {"a": 24.953, "b": 5.428, "c": 12.909, "beta": 114.35}, "sites": [["Cs", "4i", 0.0178, 0, 0.1978], ["Cs", "4i", 0.207, 0, 0.8393], ["Cs", "4i", 0.2227, 0, 0.3576], ["Pb", "4i", 0.3956, 0, 0.9621], ["Pb", "4i", 0.4036, 0, 0.5231], ["C", "4i", 0.1458, 0, 0.5417], ["C", "4i", 0.1504, 0, 0.0471], ["C", "4i", 0.362, 0, 0.7121], ["O", "4i", 0.1024, 0, 0.062], ["O", "4i", 0.104, 0, 0.4414], ["O", "4i", 0.3312, 0, 0.7722], ["O", "4i", 0.3336, 0, 0.6028], ["O", "4i", 0.418, 0, 0.7595], ["O", "8j", 0.1669, 0.2055, 0.5927], ["O", "8j", 0.1746, 0.2052, 0.0392], ["I", "4i", 0.4234, 0, 0.2594]], "relaxed_in": "r²SCAN", "starting_structure": "a calculated one from the Materials Cloud three-dimensional crystals database, as copied in the data set Massive Atomic Diversity"}, "values": {"gap_slope_with_pressure_meV_per_GPa": -40.7, "gap_slope_with_log_volume_eV": 0.63, "least_direct_gap_slope_with_log_volume_eV": -0.09, "hydrostatic_bulk_modulus_GPa": 15.5}, "ground_state": {"method": "r²SCAN", "program": "dft", "energy_above_hull_meV_per_atom": 0, "band_gap_eV": 3.84, "band_gap_with_spin_orbit_eV": 3.44, "magnetic_order": "none"}, "notes_on_the_results": {"notes": ["With 2% less and more volume (steps of 0.02 in ln V), and the shape and atoms relaxed, the pressure changes by +0.34 and −0.28 GPa, which is a bulk modulus of 15.5 GPa. Each 1% of volume changes a by 0.59%, b by 0.06% and c by 0.30%, and the angles too.", "The r²SCAN gap changes by −15 meV when squeezed and by +10 meV when stretched, so dE/d ln V is 0.63 eV and dE/dP is −40.7 meV per GPa.", "The least direct gap changes by −1 meV when squeezed and by −4 meV when stretched, so its dE/d ln V is −0.09 eV and its dE/dP is 5.9 meV per GPa. The two sides differ, so that slope is rough.", "A slope of under 1 eV in the volume is within the method's error, so even its sign is unsure.", "The remaining notes are on the crystal's structure and ground state.", "The ground state's band edges weren't searched for again with spin–orbit coupling, so its gap with that may be too wide."]}, "run_times": {"this_property": ["r²SCAN relaxation in a fixed cell, 7 runs (36 atoms, 60 k-points): from 27 s (4 steps) to 3.5 min (10 steps) on 16 vCPUs, summing to 13 min.", "r²SCAN single point with band energies, 3 runs (36 atoms, 15 k-points): from 10 s (bands at 22 k-points) to 24 s (bands at 26 k-points) on 16 vCPUs, summing to 46 s.", "Together these used 3.6 vCPU-hours."]}}